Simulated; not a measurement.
{"material": "amorphous SiO₂/largely crystalline HfO₂ with an oxide layer of 50% Ge and 50% Ra", "family": "dipole layers between amorphous silica and largely crystalline hafnia", "design": {"dopant": "Ra", "codopant": "Ge", "share": 50}, "added_cations_1e14_per_cm2": {"Ge": 3.63, "Ra": 3.63}, "method": "Learned potentials made this structure. NEP89 quenched the two films, and PET-MAD relaxed them, and then, with every mass set to 25 u, melted the middle of the stack at 5000 K, held it at 3200 K for 4.5 ps, cooled it to 1400 K in 9 ps and then to 100 K, and relaxed it. r²SCAN at 500 eV (PAW, Γ point, dipole correction) then relaxed it for up to 12 steps, towards 0.12 eV/Å. Atoms tagged 0 stayed where the potentials put them, and those tagged 2 moved as one body. The undoped stacks' and crystalline oxides' values were calculated beforehand in the DFT code, with the same PAW files. A threshold shift is the vacuum step of a blank, which is the same stack with a layer of HfO₂, less this stack's.", "check_against_measurements": "This method missed its check: for six elements, differences between mean shifts were 0.32 V off, where 0.25 was allowed and predicting no change gives 0.44. That supports a large change's direction, and not its size. The other quantities are unchecked. No measured shift was compared for Ge. No measured shift was compared for Ra.", "limits": "There is no silicon channel, gate metal or fixed charge, and the layer was put at the interface by hand. The potentials have no explicit long-range electrostatics. PET-MAD's energies favour large dipoles more than r²SCAN's do, so it probably exaggerates differences between layers. The slab's free faces can set its gap. The melt's height is fixed by an assumed volume for each oxide, which the added thickness mostly repeats.", "note": "This is one small glass. Its step scatters from glass to glass by 0.6 to 1.2 V, depending on the layer, so only the mean of many is a prediction. A state's shares are as the DFT code divides it among the atoms, and another division would give other shares.", "zero_of_the_shifts": "The blank only adds HfO₂ to HfO₂, which should shift nothing, yet its vacuum step lies 0.26 ± 0.05 V from that of the stack with no layer, for an unknown cause. So the zero of these shifts is unsure by about that much, and those from the blank were mostly more negative than the measured ones.", "threshold_shift_of_all_cells_V": {"mean": -0.895, "standard_error": 0.082, "cells": 118, "mean_from_the_stack_with_no_layer": -0.644}, "r2SCAN": {"vacuum_step_hafnia_less_silica_eV": -0.072, "slab_gap_eV": 3.504, "highest_filled_state_shares": {"O": 0.95, "Si": 0.0, "Hf": 0.04, "Ra": 0.01, "Ge": 0.0}, "lowest_empty_state_shares": {"O": 0.63, "Si": 0.14, "Hf": 0.01, "Ra": 0.04, "Ge": 0.18}, "threshold_shift_V": -1.03, "largest_force_left_eV_per_angstrom": 0.107, "dopants": {"Ge": {"effective_coordination_number": 3.94, "oxygen_bond_angstrom": 1.755, "share_of_its_oxygens_on_Si": 0.44, "share_of_its_oxygens_on_Hf": 0.38}, "Ra": {"effective_coordination_number": 5.73, "oxygen_bond_angstrom": 2.803, "share_of_its_oxygens_on_Si": 0.2, "share_of_its_oxygens_on_Hf": 0.65}}, "Si_O_Si_bridges": 44, "oxygens_on_one_Si": 8, "O_O_bonds": 0}, "structure_from_the_learned_potentials": {"cell_angstrom": [10.5, 10.5, 29.0], "elements": "O Si O Si O O Si Si O Si O Si O O O O Si O O O O Si Si O O O Si O O O O O Si O O O O Si O O O O Si O O Si Si Si O O O Si O O Si O O O O O O Si Si O O O O O Si Si Si Si O O O O O Hf O Hf O Hf O O O O Hf O O O Hf O O O Hf Hf O O O O O Hf O O O Hf O O O O O Hf Hf Hf Hf Hf Hf O O Hf O O O O Hf Hf O Hf O O Hf O Hf O O O O Hf Hf Hf O O O O O Ra O O Ge Ge O O Ge O O Ra O O O Ra Ge O O Ra", "tags": "11000111100000111010100001100110101010001001010000001100100111111111110012121112111122121221121111122122122212211212212221221212222211112212121111111111111111111111", "positions_angstrom": [[6.671, 8.261, 14.507], [6.993, 1.795, 10.877], [5.775, 4.204, 5.272], [0.482, 7.724, 5.915], [7.397, 4.171, 7.282], [2.927, 3.789, 9.69], [5.56, 9.958, 10.786], [5.428, 8.463, 13.574], [7.083, 3.089, 11.835], [7.151, 4.893, 5.835], [1.87, 5.605, 8.15], [2.647, 4.184, 8.161], [4.549, 8.046, 6.173], [10.038, 4.964, 7.146], [7.043, 2.403, 9.373], [7.166, 5.132, 10.04], [6.395, 6.474, 9.514], [0.224, 9.252, 5.371], [7.553, 7.62, 9.427], [6.677, 8.81, 7.286], [5.554, 1.052, 11.108], [1.114, 0.074, 5.823], [10.056, 5.0, 5.515], [2.691, 8.866, 8.076], [0.391, 0.531, 7.191], [1.207, 4.721, 11.463], [2.614, 3.967, 11.251], [0.072, 7.45, 7.49], [1.223, 1.496, 5.042], [10.269, 6.32, 9.69], [0.393, 0.745, 11.937], [8.544, 4.627, 5.011], [2.734, 9.279, 9.638], [0.797, 4.043, 5.035], [2.458, 2.464, 11.807], [3.434, 2.932, 5.326], [6.767, 10.003, 9.678], [5.918, 7.465, 6.804], [4.088, 4.281, 7.425], [10.306, 6.548, 5.033], [3.818, 4.799, 12.003], [8.363, 1.619, 7.376], [0.286, 5.98, 8.171], [8.24, 0.861, 11.437], [2.669, 10.062, 5.876], [7.479, 4.616, 11.55], [9.507, 0.617, 7.999], [7.537, 9.067, 8.631], [5.611, 6.534, 8.096], [2.092, 7.518, 5.863], [8.942, 9.605, 8.104], [4.738, 3.371, 6.229], [9.714, 9.154, 10.819], [9.903, 1.049, 9.513], [7.131, 2.637, 7.766], [1.788, 3.089, 7.288], [9.009, 4.85, 11.962], [5.706, 2.26, 6.999], [6.842, 6.506, 5.867], [6.454, 5.416, 12.556], [2.213, 0.265, 10.125], [9.678, 0.296, 10.929], [4.977, 5.945, 12.062], [5.204, 6.652, 10.627], [1.66, 0.935, 17.666], [4.286, 9.298, 10.076], [5.824, 9.138, 12.143], [1.855, 8.174, 10.464], [2.003, 0.929, 11.606], [0.013, 5.256, 12.423], [1.808, 2.898, 5.651], [3.081, 8.616, 6.511], [2.817, 0.149, 12.762], [2.061, 9.063, 23.985], [0.002, 3.06, 19.193], [5.561, 9.06, 23.981], [5.578, 5.418, 20.305], [0.509, 7.306, 20.041], [8.96, 5.416, 20.286], [3.812, 2.663, 23.547], [9.936, 2.178, 14.93], [3.899, 1.542, 19.923], [3.039, 1.053, 15.36], [4.159, 5.56, 18.142], [3.814, 4.133, 22.156], [7.313, 4.131, 22.165], [5.588, 4.202, 18.531], [2.07, 6.62, 23.93], [2.353, 8.204, 19.99], [0.311, 4.136, 22.169], [7.31, 2.658, 23.552], [0.589, 6.551, 15.428], [2.118, 0.43, 20.201], [9.06, 6.619, 23.937], [3.808, 6.696, 19.802], [0.277, 1.148, 19.264], [4.112, 0.348, 18.248], [8.963, 8.004, 19.993], [2.02, 5.76, 20.333], [2.065, 3.811, 23.977], [7.315, 1.406, 21.966], [5.578, 9.31, 18.737], [3.819, 6.661, 21.971], [0.303, 1.41, 21.971], [0.105, 6.397, 18.24], [5.564, 5.25, 22.453], [0.309, 9.381, 22.172], [7.314, 6.659, 21.975], [1.794, 3.641, 16.054], [3.81, 9.381, 22.165], [9.059, 3.81, 23.985], [9.216, 4.377, 18.567], [3.067, 2.352, 16.952], [3.812, 7.912, 23.558], [2.413, 9.549, 18.437], [0.311, 7.914, 23.565], [9.061, 5.251, 22.461], [0.375, 9.219, 18.949], [5.562, 1.367, 23.917], [7.311, 7.911, 23.561], [3.81, 1.406, 21.966], [8.994, 0.371, 20.219], [7.313, 9.378, 22.167], [5.562, 6.617, 23.931], [8.833, 9.425, 18.438], [0.31, 2.663, 23.555], [9.599, 0.651, 17.69], [5.562, 10.495, 22.448], [0.313, 6.662, 21.98], [9.059, 9.062, 23.989], [2.06, 10.498, 22.454], [5.558, 3.809, 23.978], [7.298, 6.791, 19.822], [5.563, 7.944, 20.18], [7.729, 2.983, 18.594], [7.071, 0.205, 18.243], [2.059, 1.371, 23.922], [9.059, 10.498, 22.455], [7.241, 1.482, 19.836], [2.064, 5.252, 22.455], [3.191, 2.994, 18.85], [9.057, 1.368, 23.928], [5.529, 1.231, 13.944], [1.759, 8.524, 16.79], [5.586, 2.715, 19.949], [7.284, 1.734, 15.745], [0.242, 4.62, 13.867], [9.472, 4.348, 16.518], [4.039, 0.465, 14.064], [0.335, 7.463, 16.827], [9.408, 8.489, 16.645], [4.229, 9.217, 14.39], [0.197, 7.685, 10.749], [7.246, 5.453, 18.176], [5.013, 3.114, 16.854], [7.987, 6.445, 15.47], [4.61, 7.026, 13.212], [5.59, 0.181, 20.344], [7.15, 8.152, 18.156], [0.595, 10.467, 15.131], [0.148, 3.681, 15.379], [4.014, 8.23, 18.086], [0.057, 6.906, 12.33], [3.262, 6.364, 15.762]]}, "structure_after_r2SCAN": {"cell_angstrom": [10.5, 10.5, 29.0], "elements": "O Si O Si O O Si Si O Si O Si O O O O Si O O O O Si Si O O O Si O O O O O Si O O O O Si O O O O Si O O Si Si Si O O O Si O O Si O O O O O O Si Si O O O O O Si Si Si Si O O O O O Hf O Hf O Hf O O O O Hf O O O Hf O O O Hf Hf O O O O O Hf O O O Hf O O O O O Hf Hf Hf Hf Hf Hf O O Hf O O O O Hf Hf O Hf O O Hf O Hf O O O O Hf Hf Hf O O O O O Ra O O Ge Ge O O Ge O O Ra O O O Ra Ge O O Ra", "tags": "11000111100000111010100001100110101010001001010000001100100111111111110012121112111122121221121111122122122212211212212221221212222211112212121111111111111111111111", "positions_angstrom": [[6.612, 8.269, 14.374], [7.013, 1.833, 10.88], [5.775, 4.204, 5.272], [0.482, 7.724, 5.915], [7.397, 4.171, 7.282], [2.913, 3.771, 9.676], [5.543, 10.012, 10.763], [5.318, 8.496, 13.541], [7.138, 3.125, 11.82], [7.151, 4.893, 5.835], [1.87, 5.605, 8.15], [2.647, 4.184, 8.161], [4.549, 8.046, 6.173], [10.038, 4.964, 7.146], [7.047, 2.43, 9.363], [7.174, 5.168, 10.067], [6.38, 6.487, 9.532], [0.224, 9.252, 5.371], [7.541, 7.629, 9.428], [6.677, 8.81, 7.286], [5.57, 1.104, 11.087], [1.114, 0.074, 5.823], [10.056, 5.0, 5.515], [2.691, 8.866, 8.076], [0.391, 0.531, 7.191], [1.121, 4.71, 11.366], [2.55, 3.977, 11.231], [0.072, 7.45, 7.49], [1.223, 1.496, 5.042], [10.244, 6.342, 9.666], [0.385, 0.748, 11.934], [8.544, 4.627, 5.011], [2.73, 9.315, 9.63], [0.797, 4.043, 5.035], [2.41, 2.481, 11.792], [3.434, 2.932, 5.326], [6.762, 10.018, 9.657], [5.918, 7.465, 6.804], [4.088, 4.281, 7.425], [10.306, 6.548, 5.033], [3.742, 4.828, 11.964], [8.363, 1.619, 7.376], [0.286, 5.98, 8.171], [8.243, 0.864, 11.399], [2.669, 10.062, 5.876], [7.461, 4.675, 11.597], [9.507, 0.617, 7.999], [7.537, 9.067, 8.631], [5.611, 6.534, 8.096], [2.092, 7.518, 5.863], [8.942, 9.605, 8.104], [4.738, 3.371, 6.229], [9.711, 9.166, 10.793], [9.915, 1.058, 9.497], [7.131, 2.637, 7.766], [1.788, 3.089, 7.288], [8.966, 4.967, 12.064], [5.706, 2.26, 6.999], [6.842, 6.506, 5.867], [6.363, 5.417, 12.562], [2.179, 0.288, 10.106], [9.688, 0.307, 10.918], [4.9, 5.973, 12.056], [5.168, 6.661, 10.61], [1.417, 1.063, 17.599], [4.29, 9.374, 9.994], [5.718, 9.177, 12.108], [1.86, 8.189, 10.427], [1.997, 0.934, 11.609], [0.023, 5.304, 12.423], [1.808, 2.898, 5.651], [3.081, 8.616, 6.511], [2.855, 0.154, 12.709], [1.823, 9.264, 23.954], [-0.237, 3.226, 19.19], [5.323, 9.262, 23.95], [5.351, 5.6, 20.278], [0.259, 7.493, 20.01], [8.743, 5.608, 20.262], [3.574, 2.864, 23.516], [9.814, 2.373, 14.835], [3.649, 1.713, 19.893], [2.856, 1.118, 15.316], [3.961, 5.742, 18.107], [3.576, 4.334, 22.125], [7.075, 4.332, 22.134], [5.379, 4.38, 18.513], [1.832, 6.821, 23.898], [2.106, 8.381, 19.939], [0.072, 4.337, 22.138], [7.072, 2.86, 23.521], [0.209, 6.67, 15.384], [1.874, 0.599, 20.162], [8.822, 6.82, 23.906], [3.571, 6.88, 19.752], [0.05, 1.316, 19.202], [3.867, 0.535, 18.205], [8.718, 8.199, 19.97], [1.785, 5.947, 20.29], [1.826, 4.012, 23.946], [7.077, 1.607, 21.934], [5.333, 9.485, 18.715], [3.581, 6.862, 21.94], [0.065, 1.611, 21.94], [-0.171, 6.556, 18.216], [5.326, 5.451, 22.422], [0.07, 9.582, 22.14], [7.076, 6.86, 21.943], [1.673, 3.793, 16.069], [3.572, 9.582, 22.133], [8.821, 4.011, 23.954], [9.026, 4.559, 18.544], [2.908, 2.438, 16.915], [3.574, 8.113, 23.527], [2.161, 9.704, 18.368], [0.073, 8.115, 23.534], [8.823, 5.452, 22.43], [0.129, 9.402, 18.919], [5.324, 1.568, 23.886], [7.073, 8.112, 23.53], [3.572, 1.607, 21.934], [8.765, 0.572, 20.181], [7.075, 9.579, 22.136], [5.324, 6.818, 23.9], [8.588, 9.603, 18.394], [0.071, 2.864, 23.524], [9.338, 0.835, 17.63], [5.324, 10.696, 22.417], [0.075, 6.863, 21.948], [8.821, 9.263, 23.958], [1.821, 10.699, 22.423], [5.32, 4.01, 23.947], [7.064, 6.975, 19.79], [5.324, 8.127, 20.157], [7.51, 3.17, 18.589], [6.827, 0.386, 18.228], [1.821, 1.572, 23.891], [8.821, 10.7, 22.424], [7.002, 1.663, 19.806], [1.826, 5.453, 22.424], [2.909, 3.116, 18.803], [8.819, 1.569, 23.897], [5.451, 1.275, 14.075], [1.511, 8.611, 16.755], [5.337, 2.882, 19.902], [7.242, 1.981, 15.903], [0.409, 4.697, 13.835], [9.318, 4.427, 16.498], [3.963, 0.497, 14.125], [0.059, 7.606, 16.785], [9.161, 8.668, 16.633], [4.154, 9.237, 14.41], [0.207, 7.704, 10.723], [7.045, 5.622, 18.154], [4.814, 3.284, 16.852], [7.767, 6.531, 15.587], [4.484, 7.065, 13.168], [5.347, 0.362, 20.317], [6.903, 8.326, 18.137], [0.325, 10.588, 15.104], [0.048, 3.83, 15.362], [3.778, 8.405, 18.061], [0.138, 6.944, 12.292], [2.964, 6.476, 15.714]]}, "run_times": ["melt and quench of 2 cells with the learned potential PET-MAD, 64 runs (164 atoms): 2,034 to 4,594 s each on 4 vCPUs (AMD EPYC, Intel Xeon).", "r²SCAN relaxation, 128 runs (164 atoms): 271 to 3,019 s each on 16 vCPUs (AMD EPYC, Intel Xeon).", "HSE06 single point, 4 runs (164 atoms): 438 to 837 s each on 16 vCPUs (AMD EPYC, Intel Xeon)."]}